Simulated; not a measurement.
{"formula": "Cs3HgBr6", "space_group": "Cmc2_1", "property": "relaxed structure and formation energy", "method": {"name": "r²SCAN+rVV10", "program": "dft"}, "notes": ["A learned potential took the relaxation's first steps, and DFT finished it. No distortion of lower symmetry was looked for, except any that an order of spins or orbitals brings, so the crystal may be unstable against one.", "The values with spin–orbit coupling rest on a further run, with no atom moved. All the others leave it out.", "The hull is built from a list of measured and predicted phases of these elements, in the same method. Most of those were relaxed by a learned potential and then loosely by DFT, which in a few left the potential's cell as it was.", "The states at the Fermi level are averaged over about 0.1 eV.", "A label such as Cs1 counts that element's sites, in the structure's order.", "The formation energy is relative to bcc Cs, solid Hg and solid Br₂."], "caution": "Some of these results are doubtful; see the notes after them.", "structure": {"cell": {"a": 14.984, "b": 18.851, "c": 5.79}, "sites": [["Cs", "4a", 0, 0.1086, 0.5], ["Cs", "8b", 0.1578, 0.3836, 0.0033], ["Hg", "4a", 0, 0.2937, 0.5081], ["Br", "4a", 0, 0.238, 0.0014], ["Br", "4a", 0, 0.4367, 0.5043], ["Br", "8b", 0.1675, 0.2641, 0.5015], ["Br", "8b", 0.1735, -0.0002, 0.2525]], "relaxed_in": "r²SCAN+rVV10", "before_relaxation": {"source": "a calculated one from the Alexandria database", "space_group": "Cmc2_1", "cell": {"a": 15.87, "b": 20.129, "c": 6.051}, "sites": [["Cs", "4a", 0, 0.1166, 0], ["Cs", "8b", 0.1824, 0.3797, 0.0251], ["Hg", "4a", 0, 0.2935, 0.6003], ["Br", "4a", 0, 0.2871, 0.1494], ["Br", "4a", 0, 0.4245, 0.6575], ["Br", "8b", 0.1444, 0.2281, 0.6749], ["Br", "8b", 0.1626, 0.0011, 0.2631]]}}, "values": {"formation_energy_eV_per_atom": -1.366, "energy_above_hull_meV_per_atom": 69, "cohesive_energy_eV_per_atom": 2.56, "band_gap_eV": 0.0, "states_at_fermi_level_per_eV_per_atom": 0.04, "unenhanced_sommerfeld_coefficient_mJ_per_K2_per_mol_of_atoms": 0.1, "density_g_per_cm3": 4.38, "volume_Å3_per_atom": 40.89, "magnetic_order": "none", "formation_energy_with_spin_orbit_eV_per_atom": -1.365, "band_gap_with_spin_orbit_eV": 0.0, "states_at_fermi_level_with_spin_orbit_per_eV_per_atom": 0.04, "dimensions_of_bonding": 3, "is_polar": false, "nearest_neighbours_Å": {"Hg–Br": 2.57, "Br–Br": 2.89, "Cs–Hg": 3.49, "Cs–Br": 3.61}, "neighbours": {"Cs1": "1 Hg at 3.49 Å and 8 Br at 3.61 to 3.86 Å", "Cs2": "9 Br at 3.62 to 4.13 Å and 2 Hg at 4.08 and 4.12 Å", "Hg": "5 Br (3 at 2.57 to 2.70 and 2 at 3.04 to 3.12 Å) and 1 Cs at 3.49 Å", "Br1": "2 Hg at 3.04 and 3.12 Å (140° apart) and 4 Cs (2 at 3.62, 1 at 3.78 and 1 at 3.79 Å)", "Br2": "1 Hg at 2.70 Å and 6 Cs (4 at 3.87 and 2 at 4.13 Å)", "Br3": "1 Hg at 2.57 Å and 4 Cs at 3.66 to 3.86 Å", "Br4": "2 Br at 2.89 Å (180° apart) and 4 Cs (2 at 3.61, 1 at 3.64 and 1 at 3.65 Å)"}, "lowest_mixture_of_other_formulas": [{"formula": "Cs7Hg3Br13", "space_group": "I4/mcm", "share_of_atoms": 0.575, "formation_energy_eV_per_atom": -1.494, "structure_is_by_analogy": true}, {"formula": "Cs3HgBr5", "space_group": "Pnma", "share_of_atoms": 0.225, "formation_energy_eV_per_atom": -1.578, "structure_is_from": "the Materials Project"}, {"formula": "CsBr3", "space_group": "Pnma", "share_of_atoms": 0.2, "formation_energy_eV_per_atom": -1.102, "structure_is_from": "the Materials Project"}], "energy_above_that_mixture_meV_per_atom": 69}, "notes_on_the_results": {"notes": ["The crystal's relaxation moved far from the starting structure.", "The crystal's structure is within 0.1 Å of space group Cmcm.", "Through its 5 Br, Hg shares corners with 2 Hg (Hg–Br–Hg 140°). That count leaves out Cs.", "Another structure of this formula, one from Alexandria in space group Cmc2_1, lies 15 meV per atom above the crystal.", "No lower state came from starting with parallel spins.", "By the formula's charges, there are holes on its Hg or its anions, which r²SCAN+rVV10 may spread too far. So the real crystal may have moments or a gap, as most other salts with such holes do in our calculations."], "on_the_method": {"known_error": "On compounds with a large volume per atom in our tests, it missed measured formation enthalpies by 0.06 eV per atom and volumes by 1.7% on average. Its competing phases and elements may have used any of our builds. Put on one zero, their energies agreed within 0.13 meV per atom in nine of ten, but about one magnetic run in fifty ended in another state."}}, "run_times": {"relaxation_and_ground_state": ["The learned potential PET-MAD, first guess at the structure, which DFT may not use (20 atoms): 18 s on 4 vCPUs (AMD EPYC).", "r²SCAN+rVV10 single point, 2 runs (20 atoms): 27 s (24 k-points, light settings) and 52 s (12 k-points, spin-polarised) on 4 vCPUs (Intel Xeon).", "r²SCAN+rVV10 single point, 2 runs (20 atoms, 24 k-points, spin-polarised, light settings): 17 to 20 s each on 16 vCPUs (Intel Xeon).", "r²SCAN+rVV10 relaxation, 3 runs (20 atoms): from 48 s (63 k-points, 6 steps) to 3.0 min (40 k-points, 13 steps) on 16 vCPUs (Intel Xeon), summing to 5.0 min.", "r²SCAN+rVV10 single point with band energies (20 atoms, 72 k-points, bands at 72 k-points): 1.8 min on 16 vCPUs (Intel Xeon).", "r²SCAN+rVV10 single point with density of states (20 atoms, 45 k-points, 360-point k-mesh for the density of states): 2.6 min on 16 vCPUs (Intel Xeon).", "r²SCAN+rVV10+SOC single point with density of states (20 atoms, 45 k-points, 360-point k-mesh for the density of states): 6.4 min on 16 vCPUs (Intel Xeon).", "Together these used 4.5 vCPU-hours."]}}